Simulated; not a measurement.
{"formula": "BaLa2Mn6Si6", "space_group": "I4/mmm", "property": "magnetic moments under pressure", "method": {"name": "r²SCAN, from cells of slightly less and more volume with the shape and atoms relaxed, at 0 K", "program": "dft", "known_error": "In our tests of r²SCAN on three strongly magnetic metals, the net moment's fall with pressure was within 12% of the measured one in two of them, but three times too small in YFe₂, and in 29 crystals whose d ln m/d ln V was 1 or more, another meta-GGA found no magnetic order in half, and typically differed by a factor of two in the rest."}, "notes": ["r²SCAN can give V, Cr or Mn moments that are too large, or that the real metal lacks, and may then make it far too soft. In one test, on ten metals in which a third or more of the atoms were of those elements and had at least 1 μB, three bulk moduli were 24 to 43% below the measured ones, and the rest within 18%.", "The remaining notes are on the crystal's structure and ground state.", "r²SCAN can give a metal moments that are too large, or that the real one lacks, and can choose the wrong order.", "r²SCAN's large moments on Mn made several metals' volumes over 5% too large in our tests."], "structure": {"cell": {"a": 4.227, "c": 32.747}, "sites": [["Ba", "2a", 0, 0, 0], ["La", "4e", 0, 0, 0.3304], ["Mn", "4d", 0, 0.5, 0.25], ["Mn", "8g", 0, 0.5, 0.091], ["Si", "4e", 0, 0, 0.1329], ["Si", "4e", 0, 0, 0.2082], ["Si", "4e", 0, 0, 0.449]], "relaxed_in": "r²SCAN", "starting_structure": "a calculated one, made by putting other elements into a structure from the Materials Project or the Crystallography Open Database and relaxing it with the learned potential PET-OMat"}, "values": {"log_moment_slope_with_log_volume": 0.44, "hydrostatic_bulk_modulus_GPa": 62.1}, "ground_state": {"method": "r²SCAN", "program": "dft", "energy_above_hull_meV_per_atom": 11, "magnetic_order": "antiferromagnetic"}, "notes_on_the_results": {"notes": ["With 2% less and more volume (steps of 0.02 in ln V), and the shape and atoms relaxed, in the same magnetic order, the pressure changes by +1.30 and −1.18 GPa, which is a bulk modulus of 62.1 GPa. Each 1% of volume changes a by 0.23% and c by 0.53%.", "The integral of the spin density's size, which is 1.67 μB per atom, changes by −0.90% when squeezed and by +0.87% when stretched, so d ln m/d ln V is 0.44."]}, "run_times": {"this_property": ["r²SCAN relaxation in a fixed cell, 5 runs (30 atoms, 144 k-points, spin-polarised): from 43 s (3 steps) to 85 s (4 steps) on 16 vCPUs (Intel Xeon), summing to 5.1 min."]}}